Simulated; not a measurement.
{"formula": "AgZn3GaS5", "space_group": "P1", "property": "point defect", "of": {"defect": "Zn vacancy", "site": ["Zn", "1a", 0.0056, 0.7866, 0.407]}, "method": {"name": "r²SCAN supercell at one k-point, searched from several starting structures in PBEsol, corrected for its size, and set against HSE06's band edges", "program": "VASP 6.6.1, with our DFT code for the band edges and the permittivity, and pydefect 0.10.1 for the correction", "known_error": "This sort of defect wasn't checked systematically, but donors' levels deeper than 0.1 eV were 0.4 eV from measured ones on average, and anion vacancies' 0.6 eV, and localised holes were up to 0.8 eV too deep; formation energies were 0.5 eV off for Schottky and Frenkel pairs, nearly all in halides, and a like calculation of neutral oxygen vacancies was 0.8 eV off."}, "notes": ["The remaining notes are on the crystal's structure and ground state.", "r²SCAN puts Cu's and Ag's filled d levels too high, so such a compound's gap is typically 0.6 to 1.1 eV too narrow, and can close."], "caution": "Some of these results are doubtful; see the notes after them.", "structure": {"cell": {"a": 6.339, "b": 6.667, "c": 10.193, "alpha": 70.97, "beta": 90, "gamma": 89.96}, "sites": [["Ag", "1a", 0, 0, 0], ["Ag", "1a", 0.4981, 0.1329, 0.4015], ["Zn", "1a", 0.0056, 0.7866, 0.407], ["Zn", "1a", 0.0064, 0.4077, 0.1982], ["Zn", "1a", 0.497, 0.3434, 0.9973], ["Zn", "1a", 0.5087, 0.9243, 0.8072], ["Zn", "1a", 0.512, 0.5241, 0.6027], ["Zn", "1a", 1.0029, 0.596, 0.8029], ["Ga", "1a", 0.0052, 0.1915, 0.6002], ["Ga", "1a", 0.5057, 0.7268, 0.2027], ["S", "1a", 0.1007, 0.1283, 0.4016], ["S", "1a", 0.1356, 0.5154, 0.6051], ["S", "1a", 0.1349, 0.3567, 1.0011], ["S", "1a", 0.1393, 0.9303, 0.784], ["S", "1a", 0.1457, 0.7206, 0.2161], ["S", "1a", 0.6025, 0.9985, 0.0085], ["S", "1a", 0.6338, 0.6, 0.7976], ["S", "1a", 0.6369, 0.7737, 0.4], ["S", "1a", 0.6377, 0.4181, 0.1877], ["S", "1a", 0.6456, 0.1926, 0.6179]], "relaxed_in": "r²SCAN", "starting_structure": "a calculated one from the Materials Project"}, "values": {"host_band_gap_eV": 2.85, "stable_charges": [2, 0, -1, -2], "further_charges_may_be_stable": true, "transition_levels": [{"charges": "+2/0", "above_valence_band_eV": 0.19, "below_conduction_band_eV": 2.66}, {"charges": "0/-1", "above_valence_band_eV": null, "below_conduction_band_eV": null}, {"charges": "-1/-2", "above_valence_band_eV": 1.03, "below_conduction_band_eV": 1.82, "kind": "hole localised at the defect"}], "formation_energy_with_fermi_level_at_valence_band_top_eV": {"+2": 1.58, "0": 1.97, "-1": 2.6, "-2": 3.63}, "formation_energy_with_fermi_level_in_mid_gap_eV": 0.77, "growth_for_these_energies": {"favours_the_defect": "most", "chemical_potentials_from_elements_at_0_K_eV": {"Zn": -1.96}, "in_equilibrium_with": ["the phases into which the crystal would decompose, in its place", "elemental S", "solid ZnS from the Materials Project"]}, "opposite_growth": {"chemical_potentials_from_elements_at_0_K_eV": {"Zn": -1.17}, "in_equilibrium_with": ["the phases into which the crystal would decompose, in its place", "elemental Ag", "solid AgGaS₂ from the Materials Project", "solid ZnGa₂S₄ from the Materials Project"], "adds_to_formation_energy_eV": 0.8}, "unpaired_electrons": {"+2": 0, "0": 0, "-1": 1, "-2": 0}, "capture_of_a_carrier": {"charge_before": -1, "captures": "electron", "zero_phonon_line_eV": 1.82, "relaxation_energy_eV": 0.28, "mean_phonon_energy_meV": 30, "huang_rhys_factor": 9.2, "classical_barrier_to_nonradiative_capture_eV": 2.17, "emission_peak_if_radiative_eV": 1.55, "emission_width_at_300_K_eV": 0.3}}, "ground_state": {"method": "r²SCAN", "program": "our DFT code", "energy_above_hull_meV_per_atom": 13, "magnetic_order": "none"}, "notes_on_the_results": {"notes": ["Charges from +2 to −2 were calculated, in a supercell of 80 atoms whose images lie 12.0 Å apart. There, at one mean-value k-point, away from Γ, VASP relaxed 37 defect structures with PBEsol, and then, with r²SCAN, the best at each charge that the defect held. A relaxation stops, often at its first step in the second functional, once it is predicted to gain under 4 meV more in the first or 8 meV in the second, and that gain is counted. One that runs out of steps may have up to 50 meV left. The size correction (after Kumagai and Oba) uses a static permittivity of 8.5 to 8.9 by axis. Of three sites it is on the one that is lowest at a charge of −2, by 0.28 and 0.46 eV in PBEsol. Its other charges were started only there, and on another site its levels may differ. Of the six sites that Zn has, only three were calculated.", "Aligned by the mean electrostatic potential, HSE06's valence-band top lies 0.48 eV below r²SCAN's, and its conduction-band bottom 0.21 eV above r²SCAN's, whose gap is 2.16 eV with the supercell's settings. Unless it is said below, a deep level stays put while those edges move, so its depth changes by that edge's shift.", "The level (+2/0) takes more than one electron at once, and there the charge +1 lies at most 0.19 eV higher (which is what a free hole adds to the charge of 0), so the size of any negative U isn't known. The level (0/−1) isn't settled, since if the localised hole comes out too deep, it comes out too near the valence band. The crossing (0/−2) doesn't depend on that, and lies 0.83 eV above the valence-band top. At the level (−1/−2) the hole is localised on and around one S (one with 1 Ag, 1 Ga and 1 Zn neighbours). Its energy is taken from the orbital that it empties, in the distorted cell with that orbital filled, since r²SCAN would spread it out, and moves with the valence-band top from r²SCAN to HSE06.", "At a charge of −2, its 4 nearest S (at first 2.31 to 2.38 Å away) move about 0.1 Å inwards. At a charge of 0, its 4 nearest S (at first 2.31 to 2.38 Å away) move by 0.1 to 0.5 Å inwards, and two S have formed a bond of 2.11 Å. At a charge of +2, one S atom nearby moves 2.7 Å, into the empty site, and then has 2 S at 2.11 Å. At a charge of −1 the defect has the localised hole. 42% of its orbital is on one S, with 22% on one Ag nearby. The S's bond to Ga, of 2.21 Å, lengthens by 0.08 Å, its bond to Zn, of 2.26 Å, lengthens by 0.06 Å, and its bond to Ag, of 2.50 Å, shortens by 0.05 Å. The S moves 0.20 Å relative to those neighbours.", "These energies put the crystal 13 meV per atom above its competing phases of other formulas, which is within the functional's error, so it is taken as level with them, which narrows the chemical potentials' range or fixes them.", "At a charge of −1 the defect can capture an electron from the conduction-band bottom, which frees 1.82 eV. The atoms then move, by 2.7 amu^½ Å in mass-weighted distance, and give 0.28 eV to phonons, so the emission peaks at 1.55 eV. Of that relaxation, 0.08 eV is the correction for the cell's size, mostly for the ions' polarisation beyond it. The motion and its forces are only those within the cell. By the forces that set off that motion, the phonons' mean energy is 30 meV, and so the Huang–Rhys factor is 9.2. That makes the band 0.21 eV wide at half its height in the cold, and 0.30 eV at 300 K. The two states' parabolas cross 2.2 eV up, which is the classical barrier to capture without light. Any error in HSE06's gap passes into these energies. Stiff modes rule the phonons' mean energy, so the Huang–Rhys factor is a lower bound. In our tests in GaN, this method's emission peaks were 0.15 to 0.9 eV too low.", "At a charge of 0 or above, the vacancy's holes can bond the anions around it in many ways. So further starting structures brought those anions together, or moved one towards the empty site. The most promising new structures, if any, were also relaxed in r²SCAN, and count where it finds them clearly lower. A still lower one isn't ruled out. That near the valence-band top, and at so high a charge, (+2/0) may not lie in the gap at all, given the error of the correction for the cell's size.", "With the Fermi level at the valence-band top, Ga on Zn's site and a distant vacancy of Ga together cost 0.9 eV less, so there this vacancy may turn into such a pair.", "These numbers aren't settled, and are only for information. Counted from the valence-band top, the runs put the level (0/−1) at 0.63 eV.", "With the Fermi level less than 1.04 eV below the conduction-band bottom its energy is below zero, so it would form until it had pushed the Fermi level back.", "The level (+2/0) lies inside r²SCAN's own valence band, and would leave the gap if it moved with that edge to HSE06's. The charge −1 is stable by only 0.20 eV, which is within this method's error, so it may not be stable at all. Only the nearest neighbours are listed, so longer bonds may be left out. HSE06 often makes so wide a gap too narrow, by a few tenths of an eV or, in the widest, by over 2 eV, so levels may lie further from one edge or both than is given, and one just inside the true gap may be missed. The edges' error also passes into the formation energies of charged states, and of those with a shallow or localised carrier."]}, "run_times": {"this_property": ["Our DFT code, r²SCAN single point (20 atoms, 24 k-points): 15 s on 4 vCPUs (AMD EPYC 9R45).", "Our DFT code, HSE06 single point (20 atoms, 24 k-points): 3.4 min on 16 vCPUs (AMD EPYC).", "Our DFT code, r²SCAN single point with band energies (20 atoms, 75 k-points, bands at 4 k-points): 51 s on 4 vCPUs (AMD EPYC 9R45).", "Our DFT code, r²SCAN DFPT Γ-point phonons, permittivity and Born charges with their ground state (20 atoms, 36 k-points, further k-points of its own for the field's response): 3.8 min on 16 vCPUs (AMD EPYC).", "pydefect, finite-size charge corrections, 36 runs: 2 to 7 s each on 4 vCPUs, summing to 99 s.", "Its runs, timed or not, include those on the perfect crystal, and any on an element, but not those behind its hull of competing phases."]}}